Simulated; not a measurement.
{"material": "GaN with Sc on 20.8% of the cation sites, stress-free", "series": ["GaN with n Sc on cation sites, in a cell of 48 formula units, stress-free: the number n changes"], "method": "Plane-wave PAW DFT in our DFT code, with static nuclei, in a neutral periodic cell of 48 formula units, Ga38Sc10N48. Structures were searched with the learned potential PET-MAD, which also proposed the steps, and relaxed on r²SCAN+rVV10's forces at the k-point (¼, ¼, ¼). Values in r²SCAN, PBEsol and LDA are each relaxed again in that functional, on its own lattice, and HSE06's are single points on the r²SCAN+rVV10 structures. Energies, gaps and charges are taken on four k-points that include Γ, after a search for lower electronic states, which also tries spin in the main method, and in the others if the gap is narrow. A gap is between the last filled and the first empty level there, a defect's included. The smooth cutoff is centred at 570 eV, or 510 eV in HSE06. The cell's size and c/a are free, and it keeps its hexagonal shape. The cations are in one fixed quasi-random arrangement. Coordinations are Hoppe's effective ones, with their weighted bond lengths. The dopants' and vacancies' sites aren't searched again in the reversed state, so it can differ in energy. Uniform reversal is a climbing elastic band on which the columns of atoms along c are held in step. The atoms are otherwise free. A barrier is its top over the starting state. That top wasn't tested for a second unstable direction, so a lower way may lie beside it. The polarisation is half the charge that a reversal moves along c, by Berry phases. Those phases, and the images' and the reversed state's energies, are at (¼, ¼, ¼). The steepest slope is the field along c at which the band's own path would run downhill throughout. Nothing is relaxed in a field, so it only estimates the intrinsic coercive field. Real films switch by nuclei and moving walls, at lower fields. The free path holds no atoms, and its barrier depends on the cell's size. It was searched with PET-MAD, on which its way between the saddles rests. The other methods have only the saddle that is highest in the main one.", "known_errors": ["The checks against measurements give mean differences, for r²SCAN+rVV10 unless another method is named. Our marks were set beforehand. A value's is in brackets, and changes between compositions or stresses have to be within 50% of their size, with 80% going the right way.", "The polarisation, against the remanent one of AlScN, AlBN, AlYN, AlGdN, GaScN and ZnMgO films: 7% off on 15 values (mark 10%); the changes are 37% off; 6 of 6 go the right way. This met our marks.", "The steepest slope of a uniform reversal's energy against its polarisation, in stress-free cells, against alloy films' coercive fields: 4.0 times as large on 9 values (mark 50%). This missed our marks. In clamped AlScN it's 6 times. Films switch by nuclei and moving walls.", "That slope's relative changes, against those of coercive fields: the changes are 39% off; 12 of 14 go the right way. This met our marks.", "Barriers have no measured values. Other dopants weren't checked, nor the effects of vacancies.", "VASP's r²SCAN+rVV10 differs by 1% on 6 barriers (of 228 meV per formula unit on average).", "In undoped crystals, on 24 barriers (of 409 meV per formula unit on average), the differences from the RPA are 3% for r²SCAN+rVV10, 4% for r²SCAN, 8% for PBEsol, 4% for LDA and 2% for HSE06.", "The free path is searched twice, the second time harder, and the lower sound one is kept. ", "Our DFT code warns that the Berry phases' mesh is coarse, but 2×2×4 k-points changed 7 polarisations by 0.2% at most.", "Another quasi-random arrangement of the dopants changed 12 uniform barriers by 4% on average, and 19 meV per formula unit at most."], "doubts": ["Some of these results are doubtful; see the notes after them."], "starting_state": {"r²SCAN+rVV10": {"a_A": 3.25, "c_A": 5.198, "c_over_a": 1.6, "mean_u": 0.3817, "least_and_most_buckling_of_a_column_A": [0.48, 0.66], "volume_per_cation_site_A3": 23.77, "by_element": {"Ga": {"coordination": 4.0, "bond_A": 1.953, "bader_charge_e": 1.65}, "Sc": {"coordination": 4.0, "bond_A": 2.073, "bader_charge_e": 1.9}, "N": {"coordination": 3.9, "bond_A": 1.972, "bader_charge_e": -1.7}}}, "gap_eV": {"r²SCAN+rVV10": 2.8, "HSE06": 3.63}}, "uniform_reversal": {"by the layered hexagonal structure": {"motion": "Each buckled layer flattens, and buckles the other way.", "barrier_meV_per_formula_unit": {"r²SCAN+rVV10": 303.8, "r²SCAN": 313.9, "PBEsol": 283.0, "LDA": 289.1, "HSE06": 310.9}, "polarisation_uC_per_cm2": {"r²SCAN+rVV10": 123.9, "r²SCAN": 123.5, "PBEsol": 123.9, "LDA": 126.2}, "steepest_slope_as_a_field_there_and_back_MV_per_cm": {"r²SCAN+rVV10": [28.9, 28.9], "r²SCAN": [29.4, 29.4], "PBEsol": [27.0, 27.1], "LDA": [27.7, 27.8]}, "reversed_state's_energy_meV_per_formula_unit": {"r²SCAN+rVV10": 0.8, "r²SCAN": 0.7, "PBEsol": 0.6, "LDA": 0.7}, "r²SCAN+rVV10": {"anions'_mean_travel_against_the_cations_A": 1.23, "effective_charge_of_an_anion_over_that_travel_e": -2.99, "images": {"charge_switched_uC_per_cm2": [0.0, 6.5, 16.0, 30.5, 53.0, 84.6, 124.1, 163.3, 194.8, 217.3, 231.8, 241.4, 247.8], "energy_meV_per_formula_unit": [0.0, 13.6, 52.4, 113.2, 191.2, 267.8, 303.8, 268.5, 192.2, 113.9, 53.0, 14.3, 0.8], "largest_force_left_eV_per_A": 0.03}}, "top": {"r²SCAN+rVV10": {"a_A": 3.396, "c_A": 4.585, "c_over_a": 1.35, "mean_u": 0.5002, "least_and_most_buckling_of_a_column_A": [0.0, 0.0], "volume_per_cation_site_A3": 22.9, "by_element": {"Ga": {"coordination": 3.9, "bond_A": 1.978, "bader_charge_e": 1.69}, "Sc": {"coordination": 4.6, "bond_A": 2.113, "bader_charge_e": 1.9}, "N": {"coordination": 4.0, "bond_A": 2.003, "bader_charge_e": -1.73}}}, "gap_eV": {"r²SCAN+rVV10": 1.97, "HSE06": 2.75}}}}, "lowest_free_path_found": {"search": "PET-MAD relaxed 10 paths, towards 1 reversed state. The one that was kept, by its r²SCAN+rVV10 top, began as the route by the layered hexagonal structure, taken by single columns. It has 21 high summits in PET-MAD, of which r²SCAN+rVV10 refined 1.", "barrier_meV_per_formula_unit": {"r²SCAN+rVV10": 98.1, "r²SCAN": 92.6, "PBEsol": 91.6, "LDA": 97.6, "HSE06": 89.5}, "r²SCAN+rVV10": {"barrier_eV_per_cell": 4.71, "barrier_over_the_lowest_uniform_one": 0.32, "columns_at_the_top": {"under a fifth of the way": 8, "on their way": 1, "over four fifths of the way": 15}}, "top": {"r²SCAN+rVV10": {"a_A": 3.263, "c_A": 5.271, "c_over_a": 1.615, "mean_u": 0.5351, "least_and_most_buckling_of_a_column_A": [-0.69, 0.69], "volume_per_cation_site_A3": 24.3, "by_element": {"Ga": {"coordination": 3.9, "bond_A": 1.948, "bader_charge_e": 1.66}, "Sc": {"coordination": 4.0, "bond_A": 2.074, "bader_charge_e": 1.9}, "N": {"coordination": 3.9, "bond_A": 1.967, "bader_charge_e": -1.71}}}, "gap_eV": {"r²SCAN+rVV10": 2.45, "HSE06": 3.28}}}, "changes": {"from": "GaN, stress-free", "the barrier to uniform reversal by the layered hexagonal structure, in meV per formula unit": {"r²SCAN+rVV10": -186.4, "r²SCAN": -181.5, "PBEsol": -185.1, "LDA": -197.9, "HSE06": -178.8, "methods_agree_on_the_sign": "yes"}, "the barrier on the lowest free path found, in meV per formula unit": {"r²SCAN+rVV10": -28.1, "r²SCAN": -27.4, "PBEsol": -26.9, "LDA": -29.0, "HSE06": -26.9, "methods_agree_on_the_sign": "yes"}, "the polarisation that reverses by the layered hexagonal structure, in μC/cm²": {"r²SCAN+rVV10": -10.3, "r²SCAN": -10.0, "PBEsol": -9.8, "LDA": -10.4, "methods_agree_on_the_sign": "yes"}}, "r²SCAN+rVV10_structure_at_the_top_by_the_layered_hexagonal_structure": {"cell_A": [[10.189, 0.0, 0.0], [0.0, 11.766, 0.0], [0.0, 0.0, 9.169]], "fractional_positions": {"Ga": "0.9994 0.0001 0.9691; 0.1604 0.2523 0.9684; 0.9998 0.1640 0.2214; 0.1656 0.4136 0.2222; 0.9952 0.0002 0.4718; 0.1608 0.2489 0.4723; 0.9975 0.1674 0.7195; 0.1611 0.4142 0.7167; 0.0018 0.5004 0.9717; 0.1602 0.7495 0.9679; 0.0040 0.6697 0.2222; 0.1618 0.9194 0.2221; 0.9962 0.4999 0.4684; 0.1616 0.7520 0.4719; 0.9972 0.6659 0.7179; 0.1594 0.9188 0.7185; 0.3290 0.1690 0.2192; 0.4976 0.4114 0.2226; 0.5037 0.2472 0.4730; 0.3304 0.1665 0.7232; 0.3299 0.4997 0.9674; 0.5027 0.7470 0.9687; 0.5005 0.9215 0.2187; 0.5042 0.7523 0.4715; 0.5050 0.9178 0.7223; 0.8379 0.2518 0.9700; 0.6687 0.1633 0.2184; 0.6712 0.9989 0.4710; 0.8323 0.2483 0.4710; 0.6701 0.1648 0.7243; 0.8372 0.4185 0.7203; 0.6688 0.5027 0.9708; 0.8397 0.7476 0.9723; 0.8384 0.9175 0.2206; 0.6700 0.4993 0.4698; 0.8358 0.7508 0.4683; 0.6751 0.6705 0.7194; 0.8363 0.9154 0.7203", "Sc": "0.3271 0.9972 0.9693; 0.4996 0.2518 0.9730; 0.3331 0.0011 0.4721; 0.5055 0.4168 0.7185; 0.3309 0.6694 0.2188; 0.3290 0.4948 0.4690; 0.3314 0.6714 0.7198; 0.6737 0.9962 0.9705; 0.8347 0.4139 0.2204; 0.6681 0.6692 0.2214", "N": "0.0002 0.0024 0.2191; 0.1622 0.2487 0.2215; 0.9974 0.1642 0.4739; 0.1522 0.4110 0.4693; 0.9969 0.0029 0.7220; 0.1638 0.2488 0.7194; 0.9989 0.1667 0.9672; 0.1654 0.4171 0.9700; 0.0094 0.5064 0.2195; 0.1599 0.7580 0.2198; 0.9995 0.6646 0.4723; 0.1554 0.9151 0.4713; 0.0001 0.5003 0.7208; 0.1553 0.7559 0.7201; 0.0002 0.6631 0.9680; 0.1560 0.9113 0.9694; 0.3312 0.0021 0.2216; 0.5000 0.2458 0.2205; 0.3321 0.1771 0.4715; 0.5103 0.4115 0.4757; 0.3313 0.9983 0.7197; 0.5011 0.2399 0.7249; 0.3208 0.1716 0.9709; 0.4994 0.4268 0.9654; 0.3327 0.4901 0.2246; 0.4994 0.7614 0.2198; 0.3327 0.6746 0.4700; 0.5102 0.9153 0.4736; 0.3238 0.4962 0.7124; 0.5122 0.7534 0.7207; 0.3306 0.6661 0.9691; 0.4999 0.9082 0.9675; 0.6689 0.9987 0.2197; 0.8345 0.2400 0.2246; 0.6674 0.1637 0.4710; 0.8331 0.4157 0.4688; 0.6719 0.9998 0.7220; 0.8327 0.2527 0.7168; 0.6782 0.1709 0.9716; 0.8356 0.4173 0.9721; 0.6563 0.4941 0.2189; 0.8443 0.7546 0.2243; 0.6688 0.6656 0.4689; 0.8338 0.9162 0.4693; 0.6799 0.5076 0.7220; 0.8367 0.7522 0.7165; 0.6717 0.6678 0.9721; 0.8446 0.9089 0.9718"}}, "notes_on_the_results": {"doubts": ["The single point of the wurtzite phase gave no value in VASP.", "The single point of the top of the route by the layered hexagonal structure gave no value in VASP.", "The single point of the free path's top gave no value in VASP."]}, "run_times": ["one route's r²SCAN+rVV10 relaxations and elastic bands in our DFT code, with starts and steps from PET-MAD (96 atoms): 826 s on 4 vCPUs (AMD EPYC).", "a search for paths with PET-MAD, and its r²SCAN+rVV10 saddles in our DFT code, 2 runs (96 atoms): 1,912 to 3,692 s each on 16 vCPUs (AMD EPYC).", "r²SCAN+rVV10 single points in our DFT code, with a search for lower electronic states and Bader charges (96 atoms): 405 s on 16 vCPUs (AMD EPYC).", "the phases, bands and saddle relaxed again in r²SCAN, in our DFT code, with steps from PET-MAD (96 atoms): 285 s on 16 vCPUs (AMD EPYC).", "r²SCAN single points in our DFT code, with a search for lower electronic states (96 atoms): 277 s on 8 vCPUs (AMD EPYC).", "the phases, bands and saddle relaxed again in PBEsol, in our DFT code, with steps from PET-MAD (96 atoms): 209 s on 16 vCPUs (AMD EPYC).", "PBEsol single points in our DFT code, with a search for lower electronic states (96 atoms): 92 s on 8 vCPUs (AMD EPYC).", "the phases, bands and saddle relaxed again in LDA, in our DFT code, with steps from PET-MAD (96 atoms): 225 s on 16 vCPUs (AMD EPYC).", "LDA single points in our DFT code, with a search for lower electronic states (96 atoms): 48 s on 16 vCPUs (AMD EPYC).", "HSE06 single points in our DFT code, with a search for lower electronic states (96 atoms): 43 s on one H100.", "r²SCAN+rVV10 single points in our DFT code, with a search for lower electronic states and Berry phases (96 atoms): 402 s on 8 vCPUs (AMD EPYC).", "r²SCAN single points in our DFT code, with a search for lower electronic states and Berry phases (96 atoms): 365 s on 8 vCPUs (AMD EPYC).", "PBEsol single points in our DFT code, with a search for lower electronic states and Berry phases (96 atoms): 114 s on 8 vCPUs (AMD EPYC).", "LDA single points in our DFT code, with a search for lower electronic states and Berry phases (96 atoms): 59 s on 16 vCPUs (AMD EPYC)."]}